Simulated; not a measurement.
{"formula": "Y3HfN4", "space_group": "Cmmm", "property": "surface energy and work function", "of": {"face": "(2 0 1)", "termination": "N, with Y3HfN2 at 0.08 Å beneath it as cut"}, "method": {"name": "r²SCAN on a slab", "program": "dft", "known_error": "In our r²SCAN tests, work functions were 0.2 eV too low on average and up to 0.7 (37 faces of 16 crystals), and five elements' mean surface energies within 21% of measurement; compounds' are untested."}, "notes": ["The surface stress is rough: in our test on one face of a metal, it went from 0.8 to 1.9 N/m with the mesh and the thickness.", "The cut breaks 19.7 Y–Y (3.38 to 3.39 Å), 13.1 Y–Hf (3.38 to 3.39 Å), 13.1 Y–N (2.40 to 2.48 Å), 4.4 Hf–N (2.31 Å) and 2.2 Hf–Hf (3.38 Å) bonds per nm², for the two new faces together.", "The slab is bare and stoichiometric. A learned potential (PET-OMat) chose its cut and starting positions, from which r²SCAN relaxed it. A reconstruction may have been missed, and no other thickness was tried.", "The values leave out spin–orbit coupling."], "structure": {"cell": {"a": 6.789, "b": 9.559, "c": 3.375}, "sites": [["Y", "2a", 0, 0, 0], ["Y", "4f", 0.25, 0.25, 0.5], ["Hf", "2b", 0.5, 0, 0], ["N", "4h", 0.2673, 0, 0.5], ["N", "4i", 0, 0.2606, 0]], "relaxed_in": "r²SCAN", "starting_structure": "a calculated one from the Alexandria database", "slab": {"atoms": 40, "thickness_A": 12.0, "surface_cell": {"a": 6.76, "b": 6.76, "gamma": 89.9}}}, "values": {"surface_energy_J_per_m2": 1.22, "work_function_eV": 1.74, "tensile_surface_stress_averaged_over_directions_N_per_m": 2.6, "outer_atoms_move_out_from_slab_middle_A": {"N": -0.16}}, "ground_state": {"method": "r²SCAN", "program": "dft", "energy_above_hull_meV_per_atom": 10, "magnetic_order": "none"}, "run_times": {"this_property": ["The learned potential PET-OMat, first guess at the structure, which DFT may not use (8 atoms): 11 s on 4 vCPUs (AMD EPYC).", "The learned potential PET-OMat, screening and relaxations of candidate slabs, 3 runs (at most 112 atoms): from 27 s (1 face) to 1.7 min (13 faces) on 16 vCPUs, summing to 3.1 min.", "r²SCAN relaxation in a fixed cell (24 atoms, 66 k-points, cell with vacuum, 5 steps): 18 s on 16 vCPUs (AMD EPYC).", "r²SCAN relaxation in a fixed cell (40 atoms, 36 k-points, cell with vacuum, 5 steps): 4 s on one H100 GPU.", "r²SCAN single point, 3 runs: from 40 s to 3.3 min (both of those: 8 atoms, 1,792 k-points) on 4 vCPUs, summing to 5.2 min.", "r²SCAN single point (40 atoms, 64 k-points, cell with vacuum): 35 s on 16 vCPUs (AMD EPYC).", "r²SCAN relaxation in a fixed cell (48 atoms, 42 k-points, cell with vacuum, 6 steps): 57 s on 16 vCPUs (AMD EPYC).", "r²SCAN single point, 2 runs: 18 s (16 atoms, 960 k-points) and 64 s (48 atoms, 80 k-points, cell with vacuum) on 16 vCPUs (AMD EPYC).", "Together these used 2.0 vCPU-hours and 4 s of an H100.", "These runs were for 3 cuts of its faces together."]}}